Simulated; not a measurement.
{"property": "how strain changes a hop's barrier", "host": "wurtzite BeO", "formula": "BeO", "defect": "an interstitial Ag", "symbol": "Ag_i", "method": "Plane-wave PAW DFT, in a supercell of 224 sites with one k-point away from Γ, Gaussian smearing of 0.01 eV and no symmetry, at 0 K and without vibrations, dispersion or spin–orbit coupling. The starts are the lowest form and the highest saddle of the lowest path for long-range travel that a search with elastic bands had found in r²SCAN, without strain and with an older build. r²SCAN relaxed the atoms to 0.005 eV/Å without strain, and to 0.01 at each strain of the series. The saddle, to twice those forces, came from a minimum-mode search that tested its curvature and order once but not its ends, and was mostly followed by relaxations across that mode and our own Newton steps along it. HSE06 and PBEsol each moved the atoms again, without strain. Each method has its own lattice and elastic constants, and its cutoff's middle is 570 eV in r²SCAN, 510 eV in HSE06 and 510 eV in PBEsol. Each relaxed cell was searched for lower electronic states, with an open shell's net spin held. A strained one starts from the unstrained structure and magnetic order, so another form may come lower under strain. Dipoles come from the stress less the perfect supercell's, averaged over the defect's own symmetry.", "known_error": "This kind missed its check against measurements. The main methods missed five measured migration volumes, all small, by 93% of their mean size on average. Only one was in a host with a gap, germanium, where r²SCAN has the right sign but over twice the size. No saddle's anisotropy was checked. A migration volume can depend on the supercell's size, mostly in oxides and Ge. In r²SCAN a larger supercell changed 13 of 77 migration volumes by over 10% and 0.5 Å³, with a median of 19% among those. Ten of them were among the 32 in oxides, and two among the five in Ge.", "definitions": "Strain and stress are positive in tension. The conventional cell's a lies along x and its b in the plane of x and y, and tensors are listed as xx, yy, zz, yz, xz and xy. The elastic dipole is minus the formation energy's slope in the strain, with the atoms' chemical potentials fixed. The relaxation volume is that energy's slope in the pressure, where 1 Å³ is 6.24 meV/GPa. It's the crystal's change of volume at a fixed number of sites. An atom's listed neighbours are only its nearest, and may leave out bonds that are over about a tenth longer. The barrier is the saddle's energy over the lowest form's, which needn't lie beside it, and leaves out the defect's formation. The migration dipole is the saddle's less the mean over the lowest form's orientations, and a positive migration volume means that pressure raises the barrier. Under biaxial strain the crystal is a film on the named plane with a free face, and under uniaxial stress a bar along the named direction with free sides, both by linear elasticity. Slopes are for the printed orientation under each equivalent plane or direction. The series takes at each sign the one that lowers the energy most, as if the defect could turn, and does so for the form and the saddle separately, so it gives the easiest copy of this hop, which needn't be enough for long-range travel. The barrier's slopes hold only while a strain splits the lowest form's orientations by less than kT.", "notes": ["In its lowest form the added Ag has taken a site of Be, and the lattice nearby has made room for the Be that it ousted.", "Another saddle on the path lay within 0.15 eV of this one, and could become the highest under strain.", "This charge needn't be the stable one at a given Fermi level.", "The series changes the barrier by more than the margin at which the search met another path's top. No such rival was strained, so at the larger strains this needn't be the barrier to travel.", "Without strain, one such path runs only within one plane, or any equivalent one, and the search found none as low that spreads further.", "All the methods share a supercell and k-point that needn't have the host's symmetry. Where an unpaired electron has nearly equal orbitals to choose from, that can pick one or turn the dipole."], "host_crystal": {"space_group": "P6_3mc", "a_b_c_Å": {"r²SCAN": [2.691, 2.691, 4.371], "HSE06": [2.684, 2.684, 4.357], "PBEsol": [2.692, 2.692, 4.371]}, "volume_per_atom_Å3": {"r²SCAN": 6.85, "HSE06": 6.8, "PBEsol": 6.86}, "bulk_modulus_GPa": {"r²SCAN": 225, "HSE06": 228, "PBEsol": 217}, "elastic_constants_in_r²SCAN_GPa": {"C11": 462, "C12": 125, "C13": 87, "C33": 501, "C44": 149, "C66": 168}, "band_gap_eV": {"r²SCAN": 8.56, "HSE06": 9.65, "PBEsol": 7.52}, "gap_under_pressure_meV_per_GPa": {"r²SCAN": 49.3, "HSE06": 50.0, "PBEsol": 48.1}}, "lowest_form": {"charge": 0, "net_spin_μB": 1, "structure_in_r²SCAN": {"point_group_within_0.04_Å": "m", "in_words": "One Ag has 4 O at 2.02 to 2.28 Å, 1 Be at 2.10 Å and 1 Be at 2.65 Å, and lies 0.15 Å from a site of Be, which in the perfect crystal has 4 neighbours at a mean 1.65 Å. One Be lies between the sites, with 3 O at 1.60 to 1.61 Å, 3 Be at 2.02 to 2.06 Å and 1 Ag at 2.10 Å. One O has 4 Be at 1.61 to 1.68 Å and 1 Ag at 2.28 Å, and lies 0.52 Å from a site of O, which in the perfect crystal has 4 neighbours at a mean 1.65 Å. The host's other largest moves are O by 0.52 Å, O by 0.52 Å and O by 0.51 Å. The largest moments, in μB, are 0.22 on Ag and 0.17 on Be.", "nearest_atoms_Å": ["Ag -0.51 -0.29 -1.22", "Be 0.84 0.49 0.18", "O -0.33 -0.19 1.04", "O 2.21 -0.21 0.60", "O 0.92 2.02 0.61", "Be 0.93 -1.19 1.30", "Be -0.56 1.40 1.30", "Be -1.78 -1.03 1.14", "O -2.19 -1.26 -1.83", "Be 2.39 1.38 1.21", "O -0.47 1.77 -1.87", "O 1.30 -1.29 -1.87", "Be -1.86 -1.07 -3.37"]}, "Bader_charges_and_volumes_in_r²SCAN": "Ag +0.11 e and 15.4 Å³; Be +1.49 e and 2.1 Å³; O -1.73 e and 10.9 Å³; the perfect host's Be +1.76 e and 1.4 Å³; the perfect host's O -1.76 e and 12.3 Å³", "elastic_dipole_eV": {"r²SCAN": [31.3, 31.0, 41.7, 0.9, 1.5, 0.3], "HSE06": [31.5, 31.2, 41.8, 0.9, 1.5, 0.3], "PBEsol": [29.5, 29.5, 39.1, 0.7, 1.3, 0.0]}, "relaxation_volume_Å3": {"r²SCAN": 24.7, "HSE06": 24.5, "PBEsol": 24.1}}, "saddle": {"charge": 0, "net_spin_μB": 1, "structure_in_r²SCAN": {"point_group_within_0.04_Å": "1", "in_words": "One Ag lies between the sites, with 4 O at 2.02 to 2.31 Å, 3 Be at 2.04 to 2.14 Å and 2 Be at 2.35 to 2.48 Å. One Be lies between the sites, with 3 O at 1.56 to 1.65 Å, 1 Be at 2.01 Å and 1 Ag at 2.04 Å. One O lies between the sites, with 3 Be at 1.50 to 1.56 Å and 1 Ag at 2.13 Å. A site of Be, which in the perfect crystal has 4 neighbours at a mean 1.65 Å, is empty, with 2 O at 1.84 to 1.85 Å and 1 O at 2.26 Å from its middle. A site of O, which in the perfect crystal has 4 neighbours at a mean 1.65 Å, is empty, with 1 Be at 1.71 Å and 2 Be at 1.92 to 2.05 Å from its middle. The host's other largest moves are O by 0.62 Å, Be by 0.40 Å, Be by 0.32 Å and O by 0.31 Å. The largest moments, in μB, are 0.26 on Ag, 0.14 on O and 0.13 on Be.", "nearest_atoms_Å": ["Be 0.77 -0.22 -0.68", "Ag -0.33 -0.57 1.00", "O -0.38 0.82 -0.61", "Be -0.77 0.53 -2.03", "Be -0.64 2.02 0.35", "O 2.13 0.43 -0.27", "O 0.74 -0.44 -2.32", "O 0.69 -2.11 -0.30", "Be 2.19 0.47 -1.92", "O 0.78 -0.39 2.67", "Be -2.39 -0.59 0.53", "Be -0.62 0.50 2.82", "O -2.31 -0.52 2.20", "Be -0.74 -2.80 0.39", "Be 0.68 -2.00 2.76"]}, "Bader_charges_and_volumes_in_r²SCAN": "Ag -0.13 e and 15.3 Å³; Be +1.73 e and 1.3 Å³; O -1.67 e and 10.7 Å³", "elastic_dipole_eV": {"r²SCAN": [37.7, 37.2, 44.3, -2.0, -3.4, 5.3], "HSE06": [38.1, 35.9, 44.9, -1.8, -3.9, 5.0], "PBEsol": [35.9, 35.4, 42.1, -1.2, -2.6, 5.2]}, "relaxation_volume_Å3": {"r²SCAN": 28.3, "HSE06": 27.9, "PBEsol": 27.8}}, "hop": {"largest_moves_between_its_ends": "Ag by (1.4, -0.4, -0.3) Å", "barrier_eV": {"r²SCAN": 1.6, "HSE06": 1.61, "PBEsol": 1.42}, "migration_dipole_eV": {"r²SCAN": [6.6, 6.0, 2.6, -2.0, -3.4, 5.3], "HSE06": [6.8, 4.6, 3.1, -1.8, -3.9, 5.0], "PBEsol": [6.3, 5.9, 3.1, -1.2, -2.6, 5.2]}, "migration_volume_Å3": {"r²SCAN": 3.6, "HSE06": 3.4, "PBEsol": 3.8}, "slopes_of_the_barrier": {"meV_per_%_of_biaxial_strain": {"(0 0 1)": {"r²SCAN": -117, "HSE06": -103, "PBEsol": -111}}, "meV_per_%_of_strain_under_uniaxial_stress": {"[1 0 0]": {"r²SCAN": -48, "HSE06": -52, "PBEsol": -44}, "[1 1 0]": {"r²SCAN": -100, "HSE06": -86, "PBEsol": -96}, "[0 1 0]": {"r²SCAN": 15, "HSE06": 22, "PBEsol": 17}}}, "classical_rates_with_an_assumed_prefactor_of_1e13_per_s": {"at_400_°C": {"log10_of_hops_per_s": {"r²SCAN": 1.0, "HSE06": 0.9, "PBEsol": 2.4}, "factor_at_1_GPa_of_pressure": {"r²SCAN": 0.68, "HSE06": 0.69, "PBEsol": 0.67}, "range_of_the_methods_in_decades": 1.5}}}, "agreement_of_the_methods": "Each of the defect's volumes and slopes has 3 methods. Of the 7 that aren't close to zero, they agree on every sign, and their range is a median 12% of the largest size.", "series_in_r²SCAN": {"hydrostatic_pressure": {"volume_change_%": [-1.5, 0.0, 1.5], "pressure_GPa": [3.47, 0.0, -3.27], "lowest_form": {"change_in_formation_energy_meV": [526, 0, -513], "mean_distance_from_Ag_to_its_3_nearest_O_Å": [2.11, 2.119, 2.127]}, "saddle": {"change_in_formation_energy_meV": [602, 0, -592], "mean_distance_from_Ag_to_its_3_nearest_O_Å": [2.126, 2.136, 2.151]}, "barrier_eV": [1.675, 1.599, 1.52]}, "biaxial_strain_on_(0 0 1)": {"strain_%": [-2.0, -1.0, 0.0, 1.0, 2.0], "stress_GPa": [-12.19, -5.82, 0.0, 5.32, 10.16], "volume_change_per_unit_strain": 1.65, "lowest_form": {"change_in_formation_energy_meV": [950, 477, 0, -478, -956], "mean_distance_from_Ag_to_its_3_nearest_O_Å": [2.089, 2.103, 2.119, 2.135, 2.152]}, "saddle": {"change_in_formation_energy_meV": [1154, 578, 0, -648, -1351], "mean_distance_from_Ag_to_its_3_nearest_O_Å": [2.157, 2.137, 2.136, 2.163, 2.178]}, "barrier_eV": [1.803, 1.701, 1.599, 1.43, 1.205]}, "uniaxial_stress_along_[1 0 0]_unless_another_is_named": {"strain_%": [-1.0, 0.0, 1.0], "stress_GPa": [-4.33, 0.0, 4.08], "volume_change_per_unit_strain": 0.62, "lowest_form": {"direction": ["[0 1 0]", null, "[1 0 0]"], "change_in_formation_energy_meV": [174, 0, -183], "mean_distance_from_Ag_to_its_3_nearest_O_Å": [2.114, 2.119, 2.125]}, "saddle": {"direction": ["[0 1 0]", null, "[1 1 0]"], "change_in_formation_energy_meV": [160, 0, -311], "mean_distance_from_Ag_to_its_3_nearest_O_Å": [2.124, 2.136, 2.153]}, "barrier_eV": [1.585, 1.599, 1.471]}}, "run_times": ["r²SCAN relaxation and search for lower states of the perfect supercell, in the DFT code (224 atoms): 176 s on 8 vCPUs (AMD EPYC).", "r²SCAN relaxation and search for lower states, in the DFT code (225 atoms): 584 s on 8 vCPUs (AMD EPYC 9755).", "r²SCAN relaxations and searches for lower states under strain of the perfect supercell, in the DFT code, 5 runs (224 atoms): 192 to 613 s each on 8 vCPUs (AMD EPYC).", "r²SCAN relaxations and searches for lower states under strain, in the DFT code (225 atoms): 1,586 s on 8 vCPUs (AMD EPYC 9755).", "r²SCAN saddle search and search for lower states, in the DFT code (225 atoms): 1,794 s on 8 vCPUs (AMD EPYC 9755).", "r²SCAN saddle searches and searches for lower states under strain, in the DFT code (225 atoms): 4,401 s on 8 vCPUs (AMD EPYC 9755).", "HSE06 relaxation and search for lower states of the perfect supercell, in the DFT code (224 atoms): 24 s on one H200.", "HSE06 relaxation and search for lower states, in the DFT code (225 atoms): 36 s on one H100.", "HSE06 saddle search and search for lower states, in the DFT code (225 atoms): 43 s on one H100.", "PBEsol relaxation and search for lower states of the perfect supercell, in the DFT code (224 atoms): 72 s on 8 vCPUs (AMD EPYC).", "PBEsol relaxation and search for lower states, in the DFT code (225 atoms): 374 s on 8 vCPUs (AMD EPYC 9755).", "PBEsol saddle search and search for lower states, in the DFT code (225 atoms): 1,093 s on 8 vCPUs (AMD EPYC 9755)."]}